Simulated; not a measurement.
{"formula": "Rb8H3Cl4F", "space_group": "R-3m", "property": "band gap", "method": {"name": "HSE06, without phonons or spin–orbit coupling, but for the values that name the coupling", "program": "dft"}, "notes": ["Whether the gap is direct is left open, since the calculated cell is nearly 4 copies of a smaller one, whose bands it folds together."], "structure": {"cell": {"a": 8.746, "c": 21.643}, "sites": [["Rb", "6c", 0, 0, 0.2413], ["Rb", "18h", 0.1629, 0.8371, 0.5732], ["H", "9d", 0.5, 0, 0.5], ["Cl", "3a", 0, 0, 0], ["Cl", "9e", 0.5, 0, 0], ["F", "3b", 0, 0, 0.5]], "relaxed_in": "r²SCAN+rVV10", "starting_structure": "a calculated one from the Alexandria database"}, "values": {"band_gap_eV": 4.79, "gap_type": null, "least_direct_gap_eV": null, "band_gap_with_spin_orbit_eV": 4.79}, "ground_state": {"method": "r²SCAN+rVV10", "program": "dft", "energy_above_hull_meV_per_atom": 21, "band_gap_eV": 4.07, "magnetic_order": "none"}, "notes_on_the_results": {"notes": ["Spin–orbit coupling doesn't change the gap in r²SCAN on this structure, and so is taken not to change HSE06's."], "on_the_method": {"known_error": "In our tests on ten ionic halides to which it gave 4 to 6 eV, HSE06 was 1.1 to 2.6 eV narrower than the measured band gap."}}, "run_times": {"this_property": ["HSE06 single point with band energies (16 atoms, 16 k-points, bands at 2 k-points): 25 s on 16 vCPUs (Intel Xeon).", "r²SCAN single point, 2 runs (16 atoms): 5 s (3×3×3 k-mesh) and 8 s (108 k-points) on 4 vCPUs (AMD EPYC).", "r²SCAN single point with band energies (16 atoms, 3×3×3 k-mesh, bands at 37 k-points): 8 s on 16 vCPUs (Intel Xeon).", "r²SCAN single point with band energies (16 atoms, 3×3×3 k-mesh, bands at 12 k-points): 7 s on 4 vCPUs (AMD EPYC).", "r²SCAN+SOC single point with band energies (16 atoms, 3×3×3 k-mesh, with a search for the band edges over many further k-points): 7 s on 16 vCPUs (AMD EPYC).", "Together these used 12 vCPU-minutes.", "Of these, the runs added for a study of the band edges with spin–orbit coupling (methods run: r²SCAN, r²SCAN+SOC) used 5.3 vCPU-minutes.", "A calculation may also rest on runs that weren't added for it."]}}